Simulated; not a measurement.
{"material": "P-3m1 Ni₂In₃(01-11) on I-43d Cu₁₅Si₄(100)", "family": "joints between two conductors", "design": {"substrate": "Cu15Si4", "film": "Ni2In3", "fit": 1}, "method": "One abrupt interface between two stoichiometric slabs in vacuum, at 0 K, with the film strained to the substrate. Indices are on the axes of each space group's standard setting. Each crystal was relaxed beforehand in r²SCAN+rVV10 in VASP. The learned potential PET-MAD ranked its faces and endings, and with D3 chose the arrangement, and but for magnetic metals and some other magnets set the film's thinning and inner displacements and each slab's far face, which DFT holds as they are. r²SCAN+rVV10 in our DFT code (PAW, 480 eV, dipole correction) relaxed up to 6 Å on each side of the interface, and the same atoms of each slab alone, for up to three pairs of endings. The values are those of the pair with the highest work of separation less the cost of its two cuts, which is the potential's less what the bare slabs gain in DFT.", "check_against_measurements": {"summary": "The works were compared with published values for 30 pairs. The 6 pairs of solid elements, whose values rest on estimated surface energies, were 0.27 J/m² off (root mean square), but the 24 of a metal on a carbide, nitride or boride, mostly measured as liquid drops and then raised by 28% (the median by which the solid metals' calculated surface energies exceed their liquids' measured surface tensions), were 1.3 J/m² too high on average, and their differences hardly beat predicting none (1.15 against 1.26 J/m²). The work functions of 41 faces, nearly all of elements, were 0.31 eV off, and 0.11 eV too low on average. Works between other compounds, and the distance, are unchecked. About a fifth of the library was added after this comparison: most of its magnets, ordered alloys and semimetals, every crystal of over 24 atoms, and those with Pr, Nd or a noble gas.", "properties": {"work of separation": {"bar": "missed, with an error in a change of 1.18 J/m², against a bar of 0.45 and 1.44 for predicting no change", "least_change_taken_as_resolved": "1.45 J/m²"}, "contact potential": {"bar": "missed, with an error in a change of 0.41 eV, against a bar of 0.30 and 0.82 for predicting no change", "least_change_taken_as_resolved": "0.45 eV"}}}, "warnings": ["Only those faces of Cu₁₅Si₄ that have small cells were tried, so it may have one of lower energy.", "Nothing tests how far the two crystals would react in time, or whether this interface could be grown. Other faces, endings or oxygen contents can give very different values."], "substrate": {"formula": "Cu15Si4", "space_group": "I-43d", "lattice_lengths_A": [9.591, 9.591, 9.591], "face": "(100)", "cells_in_the_ending": 1, "outer_planes_before_relaxing": "Cu, Cu₂Si₂ at 0.4 Å, Cu₄ at 1.0 Å, Cu₃ at 1.3 Å (the cut goes through a plane of Cu₂, and leaves it partly filled, with Cu)", "on_the_relaxed_bare_face": "each element's outermost atom lies at a depth of 0.0 Å for Cu and 0.1 Å for Si", "bare_work_function_eV": 4.72}, "film": {"formula": "Ni2In3", "space_group": "P-3m1", "lattice_lengths_A": [4.377, 4.377, 5.264], "face": "(01-11)", "cells_in_the_ending": 1, "outer_planes_before_relaxing": "In, Ni at 0.4 Å, In at 1.0 Å, Ni at 1.6 Å", "on_the_relaxed_bare_face": "each element's outermost atom lies at a depth of 0.0 Å for In and 0.3 Å for Ni", "note": "The lattice lengths are the unstrained crystal's, and the bare levels the strained film's.", "bare_work_function_eV": 4.28}, "fit": "3 cells of Ni₂In₃(01-11) on 1 of Cu₁₅Si₄(100), with [1-101] along [001], in 92.0 Å² and 155 atoms; the film is strained by +4.5% and +3.3% in the plane and −2.5% along its normal", "values": {"work_of_separation_J_per_m2": 2.32, "shortest_distance_across_A": 2.21, "contact_potential_eV": -0.44}, "standard_errors": {"work_of_separation_J_per_m2": 0.02, "contact_potential_eV": 0.01, "shortest_distance_across_A": 0.02}, "definitions": {"work_of_separation_J_per_m2": "The energy to part the interface into two relaxed slabs, with the film still strained.", "shortest_distance_across_A": "The shortest distance between an atom of the substrate and one of the film.", "contact_potential_eV": "The film's work function less the substrate's, on the bare faces that join.", "standard_errors": "Rough allowances for tied endings, a field in a slab, charge in r²SCAN's bands or a semimetal's gap on the k-mesh. They aren't statistical, and leave out the method's own error."}, "search": ["the learned potential PET-MAD, with D3's dispersion, relaxed 128 placings of 3 pairs of endings, and has a work of separation of 2.58 J/m² for this one", "Cu₁₅Si₄ ends, before relaxing and in one cell of its face, in Cu, Cu₂Si₂ at 0.4 Å, Cu₄ at 1.0 Å, Cu₃ at 1.3 Å (the cut goes through a plane of Cu₂, and leaves it partly filled, with Cu)", "Ni₂In₃ ends, before relaxing and in one cell of its face, in In, Ni at 0.4 Å, In at 1.0 Å, Ni at 1.6 Å"], "other_endings": ["in the same DFT with Cu₁₅Si₄ ending in Cu₂Si₂, Cu₄ at 0.6 Å, Cu₃ at 0.9 Å, Cu₂ at 1.2 Å, which ranks 0.04 J/m² behind: contact potential −0.47 eV and work of separation 2.29 J/m², with a bare work function of 4.75 eV for Cu₁₅Si₄ and Ni–Si nearest across (its joined cell's furthest atom, of Ni, moved 1.11 Å)", "in the same DFT with Cu₁₅Si₄ ending in Cu₂, Cu₂Si₂ at 0.4 Å, Cu₄ at 1.0 Å, Cu₃ at 1.3 Å, which ranks 0.05 J/m² behind: contact potential −0.43 eV and work of separation 2.28 J/m², with a bare work function of 4.71 eV for Cu₁₅Si₄ and Ni–Si nearest across (its joined cell's furthest atom, of In, moved 0.68 Å)", "another pair of endings ties with the first, in this ranking or in the potential's alone, so its values could have come first"], "bonding": "shortest distance across 2.21 Å (Ni–Si, the film's atom first); contacts within 1.17 times their covalent radii and 0.7 Å of both atoms' shortest: Ni–Si 3.3 per nm² at 2.21–2.47 Å, Ni–Cu 10.9 per nm² at 2.48–2.91 Å, In–Cu 20.7 per nm² at 2.53–3.07 Å, In–Si 1.1 per nm² at 2.71 Å", "structure": {"cell_A": [[9.591, 0.0, 0.0], [0.0, 9.591, 0.0], [0.0, 0.0, 36.0]], "symbols": "Cu Cu Cu Si Si Cu Cu Cu Cu Cu Cu Cu Cu Cu Si Si Cu Cu Cu Cu Cu Cu Si Si Cu Cu Cu Cu Cu Cu Cu Cu Cu Si Si Cu Cu Cu Cu Cu Cu Si Si Cu Cu Cu Cu Cu Cu Cu Cu Cu Si Si Cu Cu Cu Cu Cu Cu Si Si Cu Cu Cu Cu Cu Cu Cu Cu Cu Si Si Cu Cu Cu Cu Cu Cu Si Si Cu Cu Cu Cu Cu Cu Cu Cu Cu Si Si Cu Cu Cu In Ni In Ni In In Ni In Ni In In Ni In Ni In In Ni In Ni In In Ni In Ni In In Ni In Ni In In Ni In Ni In In Ni In Ni In In Ni In Ni In In Ni In Ni In In Ni In Ni In In Ni In Ni In", "substrate_atoms": 95, "positions_from_the_learned_potential_A": [[0.24, 6.0, 6.58], [1.52, 3.87, 6.72], [3.42, 5.87, 6.73], [2.89, 1.9, 6.73], [1.84, 7.7, 6.78], [1.17, 0.41, 7.18], [3.64, 9.23, 7.05], [5.71, 7.58, 7.45], [8.75, 2.04, 7.46], [7.12, 0.1, 7.45], [9.09, 8.13, 7.47], [5.13, 1.66, 7.62], [6.84, 3.48, 7.87], [7.59, 6.08, 7.7], [5.29, 5.31, 8.16], [9.19, 4.34, 8.13], [1.74, 5.75, 8.43], [3.55, 3.7, 8.06], [3.6, 7.34, 8.68], [1.28, 2.46, 8.7], [1.46, 8.46, 9.09], [3.22, 1.06, 9.08], [5.21, 9.23, 9.04], [9.12, 0.4, 9.06], [6.82, 1.41, 9.45], [7.51, 8.19, 9.38], [5.21, 3.33, 9.79], [9.26, 6.4, 9.62], [7.25, 4.89, 9.82], [5.58, 6.82, 10.03], [8.77, 2.78, 9.98], [0.99, 4.43, 10.26], [3.67, 5.18, 10.12], [2.82, 2.86, 10.6], [1.99, 6.77, 10.65], [3.5, 8.79, 10.69], [1.27, 0.83, 10.66], [4.82, 1.22, 11.01], [9.53, 8.39, 11.03], [6.15, 8.78, 11.37], [8.25, 0.84, 11.38], [7.63, 6.78, 11.44], [6.78, 2.83, 11.47], [5.87, 5.17, 11.85], [8.51, 4.42, 11.85], [0.84, 2.77, 12.09], [3.96, 6.82, 12.09], [2.4, 4.8, 12.21], [4.42, 3.24, 12.33], [0.37, 6.35, 12.33], [2.01, 8.29, 12.57], [2.8, 1.26, 12.48], [0.42, 0.47, 13.03], [4.39, 9.15, 12.99], [6.34, 1.02, 13.05], [8.03, 8.56, 13.06], [8.39, 2.31, 13.37], [5.98, 7.26, 13.38], [6.33, 3.7, 13.78], [7.99, 5.92, 13.73], [0.46, 4.4, 13.76], [4.3, 5.2, 13.79], [2.05, 6.13, 14.25], [2.69, 3.27, 14.07], [0.38, 8.06, 14.46], [4.42, 1.53, 14.46], [2.38, 0.08, 14.56], [0.7, 2.08, 14.94], [3.97, 7.59, 14.75], [5.87, 9.25, 15.11], [8.48, 0.32, 15.12], [7.61, 7.64, 15.37], [6.73, 1.93, 15.3], [8.33, 3.89, 15.21], [6.03, 5.7, 15.33], [9.54, 6.0, 15.71], [4.56, 3.67, 15.65], [1.59, 4.18, 16.0], [3.42, 5.79, 16.34], [2.89, 1.94, 16.26], [1.9, 7.6, 16.21], [1.12, 0.25, 16.61], [3.66, 9.21, 16.65], [8.43, 1.99, 16.95], [5.5, 7.62, 16.92], [7.24, 9.35, 17.31], [9.27, 7.93, 17.21], [5.25, 1.52, 17.12], [6.67, 3.7, 16.91], [7.53, 6.14, 17.25], [5.24, 5.39, 17.64], [9.11, 4.3, 17.38], [1.31, 5.84, 17.88], [3.79, 3.53, 17.98], [1.13, 2.53, 17.66], [1.11, 8.32, 29.42], [1.68, 5.7, 29.02], [8.62, 6.24, 28.86], [2.95, 0.57, 28.13], [3.35, 7.37, 27.81], [1.22, 5.24, 26.56], [4.84, 8.85, 26.24], [2.22, 9.44, 25.73], [2.86, 6.87, 25.15], [0.04, 7.26, 24.8], [4.37, 8.41, 23.66], [1.58, 8.82, 23.26], [2.15, 6.22, 22.8], [9.16, 6.76, 22.19], [3.21, 0.72, 21.7], [1.13, 8.29, 20.7], [1.53, 5.64, 20.38], [2.05, 3.04, 19.96], [3.08, 1.11, 18.5], [3.27, 7.43, 18.81], [7.5, 1.93, 29.42], [8.07, 8.89, 29.02], [5.42, 9.44, 28.86], [9.34, 3.77, 28.13], [0.15, 0.98, 27.81], [7.61, 8.44, 26.56], [1.64, 2.46, 26.24], [8.62, 3.05, 25.73], [9.25, 0.48, 25.15], [6.43, 0.86, 24.8], [1.2, 1.97, 23.62], [7.98, 2.35, 23.35], [8.52, 9.29, 22.76], [5.9, 0.36, 22.11], [9.54, 4.07, 21.9], [7.66, 1.73, 20.82], [7.81, 8.66, 20.19], [8.65, 6.2, 19.64], [9.07, 3.36, 19.38], [9.5, 0.55, 18.89], [4.31, 5.13, 29.42], [4.88, 2.5, 29.02], [2.22, 3.05, 28.86], [6.14, 6.96, 28.13], [6.55, 4.18, 27.81], [4.42, 2.04, 26.56], [8.03, 5.66, 26.24], [5.42, 6.24, 25.73], [6.05, 3.68, 25.15], [3.24, 4.06, 24.8], [7.52, 5.22, 23.65], [4.77, 5.57, 23.29], [5.38, 2.97, 22.69], [2.81, 3.67, 22.27], [6.34, 7.22, 21.8], [4.2, 5.25, 20.68], [4.61, 2.33, 20.26], [5.44, 9.51, 19.34], [5.98, 6.75, 19.28], [6.53, 3.94, 19.5]], "relaxed_positions_A": [[0.24, 6.0, 6.58], [1.52, 3.87, 6.72], [3.42, 5.87, 6.73], [2.89, 1.9, 6.73], [1.84, 7.7, 6.78], [1.17, 0.41, 7.18], [3.64, 9.23, 7.05], [5.71, 7.58, 7.45], [8.75, 2.04, 7.46], [7.12, 0.1, 7.45], [9.09, 8.13, 7.47], [5.13, 1.66, 7.62], [6.84, 3.48, 7.87], [7.59, 6.08, 7.7], [5.29, 5.31, 8.16], [9.19, 4.34, 8.13], [1.74, 5.75, 8.43], [3.55, 3.7, 8.06], [3.6, 7.34, 8.68], [1.28, 2.46, 8.7], [1.46, 8.46, 9.09], [3.22, 1.06, 9.08], [5.21, 9.23, 9.04], [9.12, 0.4, 9.06], [6.82, 1.41, 9.45], [7.51, 8.19, 9.38], [5.21, 3.33, 9.79], [9.26, 6.4, 9.62], [7.25, 4.89, 9.82], [5.58, 6.82, 10.03], [8.77, 2.78, 9.98], [0.99, 4.43, 10.26], [3.67, 5.18, 10.12], [2.82, 2.86, 10.6], [1.99, 6.77, 10.65], [3.5, 8.79, 10.69], [1.27, 0.83, 10.66], [4.82, 1.22, 11.01], [9.53, 8.39, 11.03], [6.15, 8.78, 11.37], [8.25, 0.84, 11.38], [7.63, 6.78, 11.44], [6.78, 2.83, 11.47], [5.87, 5.17, 11.85], [8.51, 4.42, 11.85], [0.84, 2.77, 12.09], [3.96, 6.82, 12.09], [2.4, 4.8, 12.21], [4.42, 3.24, 12.33], [0.37, 6.35, 12.33], [2.02, 8.28, 12.59], [2.79, 1.28, 12.51], [0.42, 0.46, 13.04], [4.38, 9.15, 13.0], [6.34, 1.03, 13.06], [8.03, 8.55, 13.05], [8.38, 2.33, 13.38], [5.97, 7.26, 13.4], [6.3, 3.68, 13.78], [7.99, 5.91, 13.74], [0.43, 4.38, 13.79], [4.31, 5.21, 13.81], [2.04, 6.1, 14.28], [2.69, 3.31, 14.09], [0.37, 8.03, 14.44], [4.42, 1.56, 14.47], [2.38, 0.07, 14.6], [0.73, 2.07, 14.92], [3.94, 7.57, 14.76], [5.85, 9.24, 15.12], [8.49, 0.31, 15.09], [7.61, 7.64, 15.39], [6.74, 1.92, 15.33], [8.27, 3.91, 15.25], [6.05, 5.69, 15.35], [9.51, 6.0, 15.74], [4.57, 3.68, 15.7], [1.55, 4.16, 16.03], [3.4, 5.8, 16.39], [2.89, 1.94, 16.3], [1.87, 7.59, 16.24], [1.12, 0.25, 16.66], [3.62, 9.18, 16.7], [8.52, 1.98, 16.91], [5.5, 7.63, 16.94], [7.23, 9.4, 17.28], [9.24, 7.96, 17.22], [5.24, 1.43, 17.08], [6.67, 3.63, 17.01], [7.52, 6.12, 17.31], [5.25, 5.39, 17.66], [9.12, 4.27, 17.41], [1.27, 5.85, 17.9], [4.09, 3.37, 18.09], [1.17, 2.52, 17.72], [1.08, 8.33, 29.5], [1.65, 5.7, 29.1], [8.59, 6.25, 28.94], [2.92, 0.58, 28.21], [3.33, 7.38, 27.89], [1.19, 5.24, 26.64], [4.81, 8.86, 26.32], [2.2, 9.45, 25.81], [2.83, 6.88, 25.23], [0.01, 7.26, 24.88], [4.36, 8.43, 23.71], [1.56, 8.84, 23.35], [2.14, 6.24, 22.86], [9.15, 6.79, 22.26], [3.2, 0.76, 21.72], [1.11, 8.35, 20.79], [1.54, 5.69, 20.42], [2.14, 3.13, 19.97], [3.1, 1.1, 18.61], [3.23, 7.42, 18.87], [7.48, 1.94, 29.5], [8.05, 8.9, 29.1], [5.4, 9.45, 28.94], [9.31, 3.77, 28.21], [0.13, 0.98, 27.89], [7.59, 8.44, 26.64], [1.61, 2.47, 26.32], [8.59, 3.05, 25.81], [9.22, 0.48, 25.23], [6.41, 0.87, 24.88], [1.2, 1.98, 23.68], [7.99, 2.36, 23.43], [8.5, 9.31, 22.84], [5.88, 0.36, 22.14], [9.56, 4.08, 21.95], [7.63, 1.78, 20.87], [7.78, 8.71, 20.26], [8.68, 6.29, 19.68], [9.14, 3.39, 19.44], [9.48, 0.57, 18.94], [4.28, 5.13, 29.5], [4.85, 2.5, 29.1], [2.2, 3.05, 28.94], [6.12, 6.97, 28.21], [6.52, 4.18, 27.89], [4.39, 2.05, 26.64], [8.01, 5.66, 26.32], [5.4, 6.25, 25.81], [6.03, 3.68, 25.23], [3.21, 4.07, 24.88], [7.53, 5.22, 23.73], [4.74, 5.59, 23.38], [5.37, 2.98, 22.78], [2.8, 3.72, 22.34], [6.34, 7.23, 21.87], [4.21, 5.29, 20.76], [4.7, 2.34, 20.34], [5.43, 9.51, 19.36], [5.96, 6.76, 19.32], [6.59, 4.07, 19.6]], "largest_force_eV_per_A": 0.063}, "run_times": ["structure search with the learned potential PET-MAD and D3 (155 atoms): 671 s on 16 vCPUs (Intel Xeon).", "r²SCAN+rVV10 relaxation of a slab in our DFT code, 7 runs (60 to 155 atoms): 59 to 1,055 s each on 16 vCPUs (AMD EPYC, Intel Xeon).", "r²SCAN+rVV10 single point of a slab in our DFT code, 7 runs (60 to 155 atoms): 91 to 693 s each on 16 vCPUs (AMD EPYC)."]}